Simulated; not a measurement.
{"formula": "BN", "space_group": "F-43m", "property": "a dopant's or impurity's charge states, levels and formation energy", "of": {"defect": "K on B's site"}, "series": ["Guests on B's site in BN (F-43m)", "K on B's site in different crystals"], "results": {"r²SCAN": {"method": {"name": "r²SCAN supercell at one k-point, searched from several starting structures in PBEsol, corrected for its size, and set against HSE06's band edges, with the energies of the states that are stable or nearly so from a larger supercell of 280 atoms", "program": "VASP 6.6.1 for the supercells and the alignment of the band edges, and our DFT code for the host's permittivities, gap in HSE06 and competing phases, with our own scripts for the search, the relaxations and the size correction", "known_error": "As it's run here, against 16 measured levels of s and p elements on a site (12 in Si or Ge), this method was 0.09 eV off on average, or 7% of the gap (34% at worst), where guessing mid-gap is 31% off. That passed our mark. It gave no value for 2 more. The tests of the method as it's run here weren't blind: the calculation, and our rules for which values count, were refined after results on those cases had been seen, though nothing was fitted to them. Localised holes have come out as much as 0.8 eV too deep, which for Zn in Ga₂O₃ was 108% of the measured depth. Formation energies were checked only for 8 interstitial 3d metals in Si, and were 0.43 eV (16%) from measured ones on average, and mostly too low.", "formation_energies": "They are VASP's, all lowered by 0.04 eV, which is our DFT code's difference from it on single points at a charge of −2, each with its own elements. That is because VASP's PAW files here are lighter."}, "values": {"host_band_gap_in_HSE06_eV": 5.79, "stable_charges": [2, 1, 0, -1, -2], "transition_levels": [{"charges": "+2/+1", "above_valence_band_eV": 1.05, "below_conduction_band_eV": 4.74}, {"charges": "+1/0", "above_valence_band_eV": 1.91, "below_conduction_band_eV": 3.88}, {"charges": "0/-1", "above_valence_band_eV": null, "below_conduction_band_eV": null}, {"charges": "-1/-2", "rests_on": "the carrier's orbital in the distorted cell without it, which avoids self-interaction", "above_valence_band_eV": 3.65, "below_conduction_band_eV": 2.14, "kind": "hole localised at the defect"}], "formation_energy_with_fermi_level_at_valence_band_top_eV": {"+2": 12.67, "+1": 13.72, "0": 15.63, "-1": 17.71, "-2": 21.37}, "formation_energy_with_fermi_level_in_mid_gap_eV": 14.82, "growth_for_these_energies": {"favours_the_defect": "most", "chemical_potentials_from_elements_at_0_K_eV": {"K": 0.0, "B": -1.6}, "in_equilibrium_with": ["elemental K", "N₂ gas at 1000 K and 1 bar"]}, "unpaired_electrons": {"+2": 2, "+1": 3, "0": null, "-1": 1, "-2": 0}}, "bader_charges": {"method": "Bader's partition of r²SCAN's density in our DFT code, on VASP's structures and spins, in units of e. They are usually much smaller than formal charges.", "by_the_cell's_charge": {"+2": {"guest": 0.75, "atom_that_it_replaces": 2.26, "nearest_neighbours": [{"element": "N", "count": 4, "mean_charge": -1.7, "in_the_perfect_crystal": -2.26}]}, "+1": {"guest": 0.73, "atom_that_it_replaces": 2.26, "nearest_neighbours": [{"element": "N", "count": 4, "mean_charge": -1.86, "in_the_perfect_crystal": -2.26}]}, "0": {"guest": 0.74, "atom_that_it_replaces": 2.26, "nearest_neighbours": [{"element": "N", "count": 4, "mean_charge": -1.99, "in_the_perfect_crystal": -2.26}]}, "−2": {"guest": 0.6, "atom_that_it_replaces": 2.26, "nearest_neighbours": [{"element": "N", "count": 4, "mean_charge": -2.29, "in_the_perfect_crystal": -2.26}]}}}, "second_code": {"method": "Our DFT code repeated the stable states in r²SCAN as single points on VASP's structures and spins, with its own PAW files and its own energies of the elements. It then searched each for a lower electronic state, with the spin free and the atoms held. The structures, the band edges, any change in a larger supercell and any hydrogen-like estimate are taken from the first calculation, so those aren't checked. For a localised carrier only the closed shell at its structure was repeated, since its energy is taken from that.", "levels_above_valence_band": {"(+2/+1)": {"VASP_eV": 1.05, "dft_eV": 1.02, "difference_as_percent_of_the_gap": -0.4}, "(+1/0)": {"VASP_eV": 1.91, "dft_eV": 1.91, "difference_as_percent_of_the_gap": -0.1}, "(−1/−2)": {"VASP_eV": 3.65, "dft_eV": 3.64, "difference_as_percent_of_the_gap": -0.2}}, "formation_energy_from_the_elements_in_mid_gap": {"VASP_eV": 16.46, "dft_eV": 16.42, "difference_as_percent": -0.3}, "search_by_charge": {"+2": "It found no state more than 0.05 eV lower.", "+1": "It found no state more than 0.05 eV lower.", "0": "It found no state more than 0.05 eV lower.", "−2": "It found no state more than 0.05 eV lower."}}}, "HSE06": {"method": {"name": "HSE06 supercell at one k-point, with the atoms relaxed from where r²SCAN left them after a search in PBEsol, and also from where the other hybrid did, and corrected for its size, with r²SCAN's changes of energy in a larger supercell of 280 atoms", "program": "Our DFT code, after the semilocal runs in VASP 6.6.1, with our own scripts for the search, the relaxations and the size correction", "known_error": "As it's run here, against 18 measured levels of s and p elements on a site (13 in Si or Ge), this method was 0.08 eV off on average, or 9% of the gap (36% at worst), and mostly too high, where guessing mid-gap is 32% off. That passed our mark. The tests of the method as it's run here weren't blind: the calculation, and our rules for which values count, were refined after results on those cases had been seen, though nothing was fitted to them. It usually binds a localised hole less deeply than the study in r²SCAN does."}, "values": {"host_band_gap_eV": 5.79, "stable_charges": [2, 1, 0, -1, -2], "transition_levels": [{"charges": "+2/+1", "above_valence_band_eV": 0.84, "below_conduction_band_eV": 4.95}, {"charges": "+1/0", "above_valence_band_eV": 1.68, "below_conduction_band_eV": 4.11}, {"charges": "0/-1", "above_valence_band_eV": 2.1, "below_conduction_band_eV": 3.69}, {"charges": "-1/-2", "above_valence_band_eV": 3.14, "below_conduction_band_eV": 2.65}], "capture_of_a_carrier": {"charge_before": -1, "captures": "electron", "zero_phonon_line_eV": 2.65, "relaxation_energy_eV": 0.87, "mean_phonon_energy_meV": 99, "huang_rhys_factor": 8.8, "classical_barrier_to_nonradiative_capture_eV": 0.91, "emission_peak_if_radiative_eV": 1.78, "emission_width_at_300_K_eV": 0.71}}}, "DD-RSH-CAM": {"method": {"name": "DD-RSH-CAM supercell at one k-point, with the atoms relaxed from where r²SCAN left them after a search in PBEsol, and also from where the other hybrid did, and corrected for its size, with r²SCAN's changes of energy in a larger supercell of 280 atoms", "program": "Our DFT code, after the semilocal runs in VASP 6.6.1, with our own scripts for the search, the relaxations and the size correction", "known_error": "As it's run here, against 16 measured levels of s and p elements on a site (13 in Si or Ge), this method was 0.10 eV off on average, or 10% of the gap (42% at worst), and mostly too high, where guessing mid-gap is 31% off. That passed our mark. It gave no value for 2 more. The tests of the method as it's run here weren't blind: the calculation, and our rules for which values count, were refined after results on those cases had been seen, though nothing was fitted to them. Localised holes have come out over 1 eV too deep, which for Li in MgO is over 150% of the measured depth."}, "values": {"host_band_gap_eV": 6.54, "stable_charges": [2, 1, 0, -1, -2], "transition_levels": [{"charges": "+2/+1", "above_valence_band_eV": 1.4, "below_conduction_band_eV": 5.14}, {"charges": "+1/0", "above_valence_band_eV": 2.25, "below_conduction_band_eV": 4.29}, {"charges": "0/-1", "above_valence_band_eV": 2.66, "below_conduction_band_eV": 3.88}, {"charges": "-1/-2", "above_valence_band_eV": 3.65, "below_conduction_band_eV": 2.89}], "capture_of_a_carrier": {"charge_before": -1, "captures": "electron", "zero_phonon_line_eV": 2.89, "relaxation_energy_eV": 0.89, "mean_phonon_energy_meV": 111, "huang_rhys_factor": 8.1, "classical_barrier_to_nonradiative_capture_eV": 1.11, "emission_peak_if_radiative_eV": 2.0, "emission_width_at_300_K_eV": 0.75}}}}, "agreement": "The functionals r²SCAN, HSE06 and DD-RSH-CAM agree that this defect can turn positive (a donor level) or negative (an acceptor level), and that it is stable at a charge of +2, +1, 0, −1 and −2. A level counts here however deep it is, and needn't dope the crystal. Of the levels that can be compared, (−1/−2) differs most: r²SCAN, HSE06 and DD-RSH-CAM put it 63%, 54% and 56% of the way up their gaps, and differ by 9% of the gap. Levels that aren't settled in r²SCAN are left out of this comparison, and may differ more. These results aren't independent: the hybrids start from r²SCAN's structures and spins, or from each other's, and try no other charge, and r²SCAN takes HSE06's band edges. At a charge of +1 their spins differ, with a net moment of 3 μB in r²SCAN, 1 μB in HSE06 and 1 μB in DD-RSH-CAM.", "formation_energy_from_the_elements_in_mid_gap": {"about": "The guest comes from its element at 0 K, and any atom that it replaces returns to its own, so no compound limits their chemical potentials. The Fermi level is in the middle of HSE06's gap, and each method has its own lowest charge there. The elements have r²SCAN's structures and magnetic orders in each method, but for weak moments and moves worth under 0.05 eV, and any change that r²SCAN found in a larger supercell is added in each, except as the notes on HSE06 say. Unless it's noted otherwise, the r²SCAN and rev-vdW-DF2 values are VASP's, shifted by our DFT code's difference from it on single points in r²SCAN. The HSE06 value comes from the same code and supercells as its levels, with no dispersion forces. The rev-vdW-DF2 value comes from single points in VASP on r²SCAN's structures and spins, at each charge within 0.5 eV of the lowest in r²SCAN. HSE06's and rev-vdW-DF2's formation energies haven't been checked against measurements.", "r²SCAN": {"program": "VASP, shifted towards our DFT code", "charge": -1, "energy_eV": 16.42}, "HSE06": {"program": "our DFT code", "charge": -1, "energy_eV": 16.89, "by_charge_with_fermi_level_at_valence_band_top_eV": {"+2": 15.16, "+1": 16.0, "0": 17.68, "−1": 19.79, "−2": 22.92}}, "rev-vdW-DF2": {"no_value": "In r²SCAN the state in mid-gap has a localised carrier that this functional isn't expected to hold, so it wasn't run."}, "agreement": {"on_the_sign": "they agree", "spread_eV": 0.47, "spread_as_percent_of_the_mean_size": 3}}, "explaining_quantities": {"about": "These are for the first supercell, and the charges that came out stable, except those whose energy is only an estimate. Each functional relaxes from the last one's structure, and stops once it's predicted to gain under 8 meV more (16 in r²SCAN, after its first step), so distances may be a few hundredths of an Å off its own minimum, or still the last one's. One k-point can split bonds that should be equal, by as much as 6% for a soft centre in a narrow gap, and so a splitting of that size doesn't show a real distortion. A guest's move off its site may be false too. Orbitals are Kohn–Sham ones at the supercell's one k-point, which misses the band edges, and count from that functional's own valence-band top with no correction for the cell's charge, so they aren't transition levels. The nearest atoms needn't all be bonded.", "host_band_edges_on_r²SCAN's_structure_with_the_mean_potentials_aligned": {"r²SCAN": {"valence_band_top_eV": 0.0, "conduction_band_bottom_eV": 4.98}, "HSE06": {"valence_band_top_eV": -0.7, "conduction_band_bottom_eV": 5.09}}, "host_static_permittivity_in_r²SCAN_principal_values": [6.9, 6.9, 6.9], "r²SCAN": {"moments_and_shares": "within VASP's atomic spheres", "nearest_atoms_of_the_replaced_atom_Å": {"N": [1.56, 1.56, 1.56, 1.56]}, "by_charge": {"+2": {"no_atom_moved_in_this_functional": true, "nearest_atoms_Å": {"N": [2.02, 2.02, 2.02, 2.02]}, "guest_off_its_site_Å": 0.01, "largest_move_of_a_host_atom_Å": 0.47, "the_cell's_moment_μB": 2, "moment_on_the_guest_μB": 0.29, "highest_filled_orbital": {"eV": -0.3, "percent_on_the_guest": 1}, "lowest_empty_orbital": {"eV": 1.24, "percent_on_the_guest": 23}}, "+1": {"nearest_atoms_Å": {"N": [1.99, 1.99, 2.02, 2.03]}, "guest_off_its_site_Å": 0.04, "largest_move_of_a_host_atom_Å": 0.45, "the_cell's_moment_μB": 3, "moment_on_the_guest_μB": 0.43, "highest_filled_orbital": {"eV": 0.92, "percent_on_the_guest": 27}, "lowest_empty_orbital": {"eV": 1.49, "percent_on_the_guest": 23}}, "0": {"is_settled": false, "nearest_atoms_Å": {"N": [1.81, 1.82, 2.14, 2.14]}, "guest_off_its_site_Å": 0.51, "largest_move_of_a_host_atom_Å": 0.48, "the_cell's_moment_μB": 0, "highest_filled_orbital": {"eV": 0.96, "percent_on_the_guest": 18}, "lowest_empty_orbital": {"eV": 2.08, "percent_on_the_guest": 25}}, "-1": {"nearest_atoms_Å": {"N": [1.92, 1.93, 2.07, 2.08]}, "guest_off_its_site_Å": 0.3, "largest_move_of_a_host_atom_Å": 0.52, "percent_of_the_trapped_carrier_on_the_guest": 25}, "-2": {"nearest_atoms_Å": {"N": [2.0, 2.01, 2.01, 2.02]}, "guest_off_its_site_Å": 0.03, "largest_move_of_a_host_atom_Å": 0.46, "the_cell's_moment_μB": 0, "highest_filled_orbital": {"eV": 2.3, "percent_on_the_guest": 21}, "lowest_empty_orbital": {"eV": 5.92, "percent_on_the_guest": 2}}}}, "HSE06": {"moments_and_shares": "Hirshfeld's and Voronoi's, in our DFT code", "nearest_atoms_of_the_replaced_atom_Å": {"N": [1.56, 1.56, 1.56, 1.56]}, "by_charge": {"+2": {"nearest_atoms_Å": {"N": [2.02, 2.02, 2.02, 2.02]}, "guest_off_its_site_Å": 0.01, "largest_move_of_a_host_atom_Å": 0.47, "the_cell's_moment_μB": 2, "moment_on_the_guest_μB": 0.18, "highest_filled_orbital": {"eV": -0.33, "percent_on_the_guest": 0}, "lowest_empty_orbital": {"eV": 2.12, "percent_on_the_guest": 10}}, "+1": {"nearest_atoms_Å": {"N": [1.96, 1.98, 2.01, 2.09]}, "guest_off_its_site_Å": 0.22, "largest_move_of_a_host_atom_Å": 0.49, "the_cell's_moment_μB": 1, "moment_on_the_guest_μB": 0.09, "highest_filled_orbital": {"eV": 0.88, "percent_on_the_guest": 8}, "lowest_empty_orbital": {"eV": 2.44, "percent_on_the_guest": 9}}, "0": {"nearest_atoms_Å": {"N": [1.91, 1.91, 2.08, 2.09]}, "guest_off_its_site_Å": 0.34, "largest_move_of_a_host_atom_Å": 0.52, "the_cell's_moment_μB": 0, "highest_filled_orbital": {"eV": 1.14, "percent_on_the_guest": 7}, "lowest_empty_orbital": {"eV": 3.04, "percent_on_the_guest": 12}}, "-1": {"nearest_atoms_Å": {"N": [1.93, 1.93, 2.08, 2.08]}, "guest_off_its_site_Å": 0.3, "largest_move_of_a_host_atom_Å": 0.52, "the_cell's_moment_μB": 1, "moment_on_the_guest_μB": 0.14, "highest_filled_orbital": {"eV": 1.75, "percent_on_the_guest": 10}, "lowest_empty_orbital": {"eV": 3.59, "percent_on_the_guest": 14}}, "-2": {"nearest_atoms_Å": {"N": [2.01, 2.01, 2.02, 2.02]}, "guest_off_its_site_Å": 0.02, "largest_move_of_a_host_atom_Å": 0.46, "the_cell's_moment_μB": 0, "highest_filled_orbital": {"eV": 2.22, "percent_on_the_guest": 11}, "lowest_empty_orbital": {"eV": 6.73, "percent_on_the_guest": 1}}}}, "DD-RSH-CAM": {"moments_and_shares": "Hirshfeld's and Voronoi's, in our DFT code", "nearest_atoms_of_the_replaced_atom_Å": {"N": [1.56, 1.56, 1.56, 1.56]}, "by_charge": {"+2": {"nearest_atoms_Å": {"N": [2.02, 2.02, 2.02, 2.02]}, "guest_off_its_site_Å": 0.01, "largest_move_of_a_host_atom_Å": 0.47, "the_cell's_moment_μB": 2, "moment_on_the_guest_μB": 0.18, "highest_filled_orbital": {"eV": -0.34, "percent_on_the_guest": 0}, "lowest_empty_orbital": {"eV": 3.24, "percent_on_the_guest": 10}}, "+1": {"nearest_atoms_Å": {"N": [1.97, 1.98, 2.0, 2.09], "B": [2.45]}, "guest_off_its_site_Å": 0.24, "largest_move_of_a_host_atom_Å": 0.5, "the_cell's_moment_μB": 1, "moment_on_the_guest_μB": 0.09, "highest_filled_orbital": {"eV": 0.76, "percent_on_the_guest": 8}, "lowest_empty_orbital": {"eV": 3.59, "percent_on_the_guest": 9}}, "0": {"nearest_atoms_Å": {"N": [1.93, 1.93, 2.09, 2.09]}, "guest_off_its_site_Å": 0.33, "largest_move_of_a_host_atom_Å": 0.53, "the_cell's_moment_μB": 0, "highest_filled_orbital": {"eV": 1.13, "percent_on_the_guest": 7}, "lowest_empty_orbital": {"eV": 4.22, "percent_on_the_guest": 12}}, "-1": {"nearest_atoms_Å": {"N": [1.9, 2.01, 2.05, 2.06]}, "guest_off_its_site_Å": 0.25, "largest_move_of_a_host_atom_Å": 0.58, "the_cell's_moment_μB": 1, "moment_on_the_guest_μB": 0.13, "highest_filled_orbital": {"eV": 1.62, "percent_on_the_guest": 9}, "lowest_empty_orbital": {"eV": 4.75, "percent_on_the_guest": 13}}, "-2": {"nearest_atoms_Å": {"N": [2.01, 2.01, 2.02, 2.02]}, "guest_off_its_site_Å": 0.02, "largest_move_of_a_host_atom_Å": 0.46, "the_cell's_moment_μB": 0, "highest_filled_orbital": {"eV": 2.16, "percent_on_the_guest": 10}, "lowest_empty_orbital": {"eV": 7.51, "percent_on_the_guest": 0}}}}}, "structure": {"host": {"relaxed_in": "r²SCAN", "relaxed_by": "our DFT code", "cell": {"a": 3.61}, "sites": [["B", "4a", 0, 0, 0], ["N", "4c", 0.25, 0.25, 0.25]], "starting_structure": "a measured one from the Crystallography Open Database"}, "defect_in_r²SCAN": {"supercell_vectors_Å": [[-7.219, 0.0, 7.219], [0.0, 7.219, 7.219], [-7.219, 7.219, 0.0]], "the_16_nearest_atoms_from_the_guest_by_charge_Å": {"+2": [["N", -1.17, -1.16, 1.16], ["N", 1.17, 1.18, 1.15], ["N", 1.17, -1.15, -1.18], ["N", -1.16, 1.17, -1.17], ["B", 0.0, -1.86, 1.86], ["B", -1.86, 0.0, 1.86], ["B", 1.87, 0.01, 1.85], ["B", 1.87, -1.86, -0.01], ["B", -1.87, -1.86, 0.0], ["B", 0.01, 1.87, 1.85], ["B", 0.01, -1.86, -1.87], ["B", -1.86, 0.01, -1.87], ["B", -1.86, 1.87, -0.01], ["B", 1.87, 0.01, -1.87], ["B", 0.0, 1.87, -1.87], ["B", 1.87, 1.88, -0.01]], "+1": [["N", 1.17, 1.17, 1.11], ["N", -1.17, -1.17, 1.11], ["N", -1.15, 1.15, -1.2], ["N", 1.15, -1.15, -1.2], ["B", 0.03, 1.86, 1.82], ["B", -1.86, -0.03, 1.82], ["B", 1.86, 0.03, 1.82], ["B", -0.03, -1.86, 1.82], ["B", -1.85, 1.85, -0.05], ["B", 1.85, -1.85, -0.05], ["B", -1.86, -1.86, -0.01], ["B", 1.86, 1.86, -0.01], ["B", -0.01, 1.85, -1.89], ["B", -1.85, 0.01, -1.89], ["B", 0.01, -1.86, -1.89], ["B", 1.86, -0.01, -1.89]], "0, not settled": [["N", 1.22, 1.21, 0.58], ["N", -1.22, -1.22, 0.58], ["N", -1.03, 1.03, -1.56], ["N", 1.03, -1.03, -1.56], ["B", 0.04, 1.91, 1.35], ["B", 1.91, 0.04, 1.35], ["B", -1.91, -0.05, 1.35], ["B", -0.05, -1.91, 1.35], ["N", -0.89, 0.89, 2.18], ["N", 0.89, -0.89, 2.18], ["B", -1.81, 1.81, -0.56], ["B", 1.81, -1.81, -0.56], ["B", 1.88, 1.88, -0.54], ["B", -1.88, -1.88, -0.54], ["N", -0.88, 2.7, 0.39], ["N", 2.71, -0.88, 0.39]], "-1": [["N", 1.21, 1.21, 0.86], ["N", -1.23, -1.23, 0.85], ["N", 1.07, -1.09, -1.4], ["N", -1.09, 1.07, -1.4], ["B", 0.05, 1.87, 1.56], ["B", 1.87, 0.05, 1.56], ["B", -0.07, -1.89, 1.55], ["B", -1.89, -0.07, 1.55], ["B", 1.8, -1.83, -0.36], ["B", -1.83, 1.81, -0.36], ["B", 1.86, 1.86, -0.28], ["B", -1.88, -1.88, -0.28], ["N", -0.9, 0.88, 2.4], ["N", 0.88, -0.9, 2.4], ["B", 1.8, -0.05, -2.12], ["B", -0.05, 1.8, -2.12]], "-2": [["N", 1.16, 1.17, 1.13], ["N", -1.17, -1.17, 1.14], ["N", 1.15, -1.15, -1.18], ["N", -1.16, 1.15, -1.19], ["B", 1.84, 0.07, 1.81], ["B", 0.06, 1.84, 1.81], ["B", -1.84, -0.07, 1.81], ["B", -0.07, -1.84, 1.81], ["B", 1.83, -1.83, -0.09], ["B", -1.84, 1.83, -0.09], ["B", 1.83, 1.84, 0.04], ["B", -1.84, -1.84, 0.04], ["B", 1.83, -0.06, -1.86], ["B", 0.06, -1.83, -1.86], ["B", -0.06, 1.83, -1.86], ["B", -1.84, 0.06, -1.86]]}}}, "notes": {"on all the methods": ["Charges from +2 to −2 were calculated, in a supercell of 128 atoms whose images lie 10.2 Å apart. There, at one mean-value k-point, away from Γ, VASP relaxed 57 defect structures with PBEsol, and then, with r²SCAN, the best at each charge that the defect held. A relaxation stops, often at its first step in the second functional, once it is predicted to gain under 4 meV more in the first or 8 meV in the second (16 after its first step), and that gain is counted. One that runs out of steps may have up to 50 meV left. The size correction (after Kumagai and Oba) uses a static permittivity of 6.9. Of the structures in PBEsol, 36 began from random distortions, at charges of +2, +1, 0, −1 and −2. Where PBEsol left other forms near the best there, the lowest few were relaxed in r²SCAN too. Last, two in PBEsol began from the best structure of a nearby charge. That stage found no clearly lower state that is counted.", "This K has no valence electron left to give once the defect's charge is −2, so at 0 the further holes are on the host's atoms.", "Only the nearest neighbours are listed, so longer bonds may be left out.", "Every value leaves out spin–orbit coupling, which in r²SCAN hardly changes the host's gap.", "The host was relaxed with its symmetry kept. On a coarser k-mesh that both codes took, VASP's gap with the supercell's PAW files differs from our DFT code's in HSE06 by −0.008 eV (−0.1%), and in DD-RSH-CAM by −0.005 eV (−0.1%).", "DD-RSH-CAM's share of exact exchange comes from the electronic permittivity in r²SCAN, and wasn't made self-consistent. Fitted to the screening in the random-phase approximation on r²SCAN's bands, its inverse range is 1.65 Å⁻¹.", "The search can still miss a lower structure. In 91 settled defects of a random sample, twelve further random starting structures at each charge that they held lowered the least energy at some Fermi level by over 0.1 eV in 11, in r²SCAN's first supercell. The median of those falls was 0.4 eV (17% of the gap), and the largest 1.9 eV. Counting unstable charges too, 27 of 424 states fell by over 0.1 eV. This record's values include no such further random structures.", "To scale any error here, 0.1 eV is 1.7% of this crystal's gap in HSE06. The tests and other runs of ours that the methods' notes cite mostly used earlier builds of the programs."], "on r²SCAN": ["Aligned by the mean electrostatic potential, HSE06's valence-band top lies 0.70 eV below r²SCAN's, and its conduction-band bottom 0.11 eV above r²SCAN's, whose gap is 4.98 eV with the supercell's settings. Unless it is said below, a deep level stays put while those edges move, so its depth changes by that edge's shift.", "With r²SCAN, VASP also relaxed the states that are stable or nearly so in a larger supercell, of 280 atoms whose images lie 13.0 Å apart, and corrected them likewise. That changed their energies by −0.76 eV at +2, −0.17 eV at +1, +0.02 eV at 0, −0.44 eV at −1, −0.39 eV at −1 with the hole trapped and −0.88 eV at −2. The results include those changes, while the structures are the first cell's. Any other charge takes the change of the nearest one that was repeated without a trapped carrier. Counting from the valence-band top, the first cell alone gave (+2/+1) at 0.46 eV; (+1/0) at 1.72 eV; (0/−1) unsettled at 2.50 eV; (−1/−2) at 4.14 eV. A still larger cell might move (+2/+1), (+1/0), (−1/−2) and the formation energy by up to as much again, either way. For the charge +2 the larger cell seems to have fallen into a lower form. Relaxed again in r²SCAN from HSE06's structure, the first cell reaches a like one, 0.47 eV below its earlier state. So at that charge r²SCAN's structure, orbitals and any capture are that form's, as are any single points on it, while its energy is still the larger cell's.", "The level (0/−1) isn't settled, since if the localised hole comes out too deep, it comes out too near the valence band. The crossing (0/−2) doesn't depend on that, and lies 2.87 eV above the valence-band top. At the level (−1/−2) the hole is localised on and around one N (one with 3 B and 1 K neighbours). Its energy is taken from the orbital that it empties, in the distorted cell with that orbital filled, since r²SCAN would spread it out, and moves with the valence-band top from r²SCAN to HSE06.", "At a charge of −2, it has 4 N at 2.01 Å, where B had 4 N at 1.56 Å. At a charge of 0, it has 4 N at 1.81 to 2.14 Å, where B had 4 N at 1.56 Å, and lies 0.5 Å off the site. At a charge of +1, with three unpaired electrons and 70% of the atoms' spin on four N and one K, it has 4 N at 1.99 to 2.03 Å, where B had 4 N at 1.56 Å. At a charge of +2, with two unpaired electrons and 73% of the atoms' spin on four N and one K, it has 4 N at 2.02 Å, where B had 4 N at 1.56 Å. At a charge of −1 the defect has the localised hole. 30% of its orbital is on one N, with 25% on another N and 25% on one K nearby. The first N's 3 bonds to B, of 1.46 Å, lengthen by between 0.01 and 0.05 Å, and its bond to K, of 2.00 Å, shortens by 0.08 Å.", "The following capture's numbers are only for information, and aren't settled, since the carrier is loosely trapped, and in an earlier test in GaN such a one's emission came out 0.8 eV too low, or 23% of its gap. At a charge of −1 the defect can capture an electron from the conduction-band bottom, which frees 2.14 eV. The atoms then move, by 1.9 amu^½ Å in mass-weighted distance, and give 0.81 eV to phonons, so the emission peaks at 1.33 eV. That relaxation includes its change of −0.03 eV from the first supercell to the larger one in r²SCAN, since that cell changed the two charges' energies unequally. Of the first supercell's 0.84 eV, 0.17 eV is the correction for the cell's size, mostly for the ions' polarisation beyond it. The motion and its forces are only those within the cell. By the forces that set off that motion, the phonons' mean energy is 98 meV, and so the Huang–Rhys factor is 8.2. That makes the band 0.66 eV wide at half its height in the cold, and 0.68 eV at 300 K. The two states' parabolas cross 0.55 eV up, which is the classical barrier to capture without light. Any error in HSE06's gap passes into these energies.", "The spin isn't settled, since in the first supercell, with two unpaired electrons the charge of 0 lies only about 0.04 eV higher than with none.", "These numbers aren't settled, and are only for information. Counted from the valence-band top, the runs put the level (0/−1) at 2.09 eV.", "N₂ is taken as no richer than at 1000 K and 1 bar, and all else is at 0 K.", "The supercell's shape and volume were held, and the strain around this K reaches its images, so the formation energies may be too high or too low.", "In GaN, two holes that spread as far over their neighbours as this one still came out about 0.2 eV too deep, or 6% of its gap, in the larger supercell. The charge 0 is stable by only 0.09 eV, which is within this method's error, so it may not be stable at all. HSE06 often makes so wide a gap too narrow, by a few tenths of an eV or, in the widest, by over 2 eV, so levels may lie further from one edge or both than is given, and one just inside the true gap may be missed. The edges' error also passes into the formation energies of charged states, and of those with a shallow or localised carrier.", "The chemical potentials rest on energies at 0 K in r²SCAN, by our DFT code, of the elements, the host and any competing phases, each relaxed within its symmetry and searched for lower magnetic states in small cells. Those phases were picked from lists of known and predicted crystals by earlier calculations and learned potentials' estimates, so one may have been missed. Unmeasured cells that seem to be only the host with a little of the guest weren't counted.", "At a charge of −2 the larger supercell changed the energy by far more than is usual, so the two cells may have relaxed to different structures, and the energies and levels there are less sure."], "on HSE06": ["Our DFT code then relaxed the perfect cell and ten of the defect's structures in HSE06, on the same lattice. The perfect cell's atoms hardly moved. The valence-band top is the perfect cell's highest level, moved by HSE06's step from its k-point to the true top, and the gap of 5.8 eV is HSE06's by our DFT code.", "At each structure's end our DFT code searched for a lower electronic state, with the net spin free. The atoms were held in that search, so it can miss a state that is lower only once they have moved. For the states that count it found none more than 0.03 eV lower.", "At a charge of 0 the defect was also relaxed from the structure and spin that it has in DD-RSH-CAM, which gave the state that counts, whose gain on relaxing is from there. At a charge of −1 the defect was also relaxed from the structure and spin that it has in DD-RSH-CAM, which gave no clearly lower state that it holds tightly.", "With r²SCAN, VASP also relaxed the states that are stable or nearly so in a larger supercell, of 280 atoms whose images lie 13.0 Å apart, and corrected them likewise. That changed their energies by −0.76 eV at +2, −0.17 eV at +1, +0.02 eV at 0, −0.39 eV at −1 and −0.88 eV at −2. HSE06 wasn't run in that cell, and its energies at those charges are given the same changes. A still larger cell might move a level by up to as much again, either way. Any other charge takes the change of the nearest one that was repeated without a trapped carrier. Where its own hole is spread and not trapped, that state takes the change of the one without it. An exception is a charge of +2, where HSE06's energy is changed by −0.29 eV instead. There the larger cell seems to have fallen into a lower form that HSE06's cell already has, and whose gain would otherwise count twice. Relaxed in r²SCAN from HSE06's structure, and corrected likewise, the first cell too ends below its earlier energy, by at least the part that is left out.", "As the Fermi level rises through the gap, the defect's charge goes from +2 to +1, then 0, then −1, then −2. (+2/+1) lies 0.84 eV above the valence-band top and 4.95 eV below the conduction-band bottom. (+1/0) lies 1.68 eV above the valence-band top and 4.11 eV below the conduction-band bottom. (0/−1) lies 2.10 eV above the valence-band top and 3.69 eV below the conduction-band bottom. (−1/−2) lies 3.14 eV above the valence-band top and 2.65 eV below the conduction-band bottom.", "Counting from the valence-band top, the study from r²SCAN's energies, in the same gap, has (+2/+1) at 1.05 eV; (+1/0) at 1.91 eV; (0/−1) unsettled at 2.09 eV; (−1/−2) at 3.65 eV. That study's energy at a charge of −1 isn't plain r²SCAN's, whose self-interaction tends to spread a carrier. The trapped hole's energy is taken from its orbital, as calculated in the same structure without that carrier.", "At a charge of −2, it has 4 N at 2.01 Å, where B had 4 N at 1.56 Å. At a charge of −1, with one unpaired electron and 74% of the atoms' spin on two N and one K, it has 4 N at 1.93 to 2.08 Å, where B had 4 N at 1.56 Å, and lies 0.3 Å off the site. At a charge of 0, it has 4 N at 1.91 to 2.09 Å, where B had 4 N at 1.56 Å, and lies 0.3 Å off the site. At a charge of +1, with one unpaired electron and 69% of the atoms' spin on three N, it has 4 N at 1.96 to 2.09 Å, where B had 4 N at 1.56 Å. At a charge of +2, with two unpaired electrons and 68% of the atoms' spin on four N, it has 4 N at 2.02 Å, where B had 4 N at 1.56 Å.", "The defect's own relaxation in HSE06 gained 0.32 eV at +2, 0.48 eV at +1, 0.01 eV at 0, 0.01 eV at −1 and 0.01 eV at −2. With self-interaction taken out, the study in r²SCAN traps a hole 3.65 eV from the valence-band top, at a charge of −1. Methods can differ by half an eV or more on such a carrier, even on one structure.", "At a charge of −1 the defect can capture an electron from the conduction-band bottom, which frees 2.65 eV. The atoms then move, by 1.9 amu^½ Å in mass-weighted distance, and give 0.87 eV to phonons, so the emission peaks at 1.78 eV. Of that relaxation, 0.19 eV is the correction for the cell's size, mostly for the ions' polarisation beyond it. The motion and its forces are only those within the cell. By the forces that set off that motion, the phonons' mean energy is 99 meV, and so the Huang–Rhys factor is 8.8. That makes the band 0.69 eV wide at half its height in the cold, and 0.71 eV at 300 K. The two states' parabolas cross 0.91 eV up, which is the classical barrier to capture without light. Any error in HSE06's gap passes into these energies. Stiff modes rule the phonons' mean energy, so the Huang–Rhys factor is a lower bound. This hybrid's light, as it's calculated here, wasn't checked against measurement.", "HSE06 often makes so wide a gap too narrow, by a few tenths of an eV or, in the widest, by over 2 eV, so levels may lie further from one edge or both than is given, and one just inside the true gap may be missed.", "The search can miss holes that are trapped on separate anions, and the hybrid was given a further start for them only where its notes say so, on one choice of atoms. So a state with several holes may lie lower than any here, by some tenths of an eV or more, which would move or add levels on the valence band's side.", "At a charge of +2 and −2 the larger supercell changed the energy by far more than is usual, so the two cells may have relaxed to different structures, and the energies and levels there are less sure. The capture's numbers may then be far off, since its energy includes that change, and its relaxation is the first cell's."], "on DD-RSH-CAM": ["Our DFT code then relaxed the perfect cell and nine of the defect's structures in DD-RSH-CAM, on the same lattice. The perfect cell's atoms hardly moved. The valence-band top is the perfect cell's highest level, moved by DD-RSH-CAM's step from its k-point to the true top, and the gap of 6.5 eV is DD-RSH-CAM's by our DFT code. DD-RSH-CAM's share of exact exchange falls from 100% at short range to 22% at long range, which is the inverse of the crystal's electronic permittivity, and is half way between at 0.3 Å.", "At each structure's end our DFT code searched for a lower electronic state, with the net spin free. The atoms were held in that search, so it can miss a state that is lower only once they have moved. At a charge of 0 the state that counts is that search's, with opposed moments and no net spin, and lies 0.41 eV below the state with no net spin from which the search began, which is part of its gain on relaxing.", "At a charge of 0 the defect was also relaxed from the structure and spin that it has in HSE06, which gave no clearly lower state that it holds tightly.", "With r²SCAN, VASP also relaxed the states that are stable or nearly so in a larger supercell, of 280 atoms whose images lie 13.0 Å apart, and corrected them likewise. That changed their energies by −0.76 eV at +2, −0.17 eV at +1, +0.02 eV at 0, −0.39 eV at −1 and −0.88 eV at −2. DD-RSH-CAM wasn't run in that cell, and its energies at those charges are given the same changes. A still larger cell might move a level by up to as much again, either way. Any other charge takes the change of the nearest one that was repeated without a trapped carrier. Where its own hole is spread and not trapped, that state takes the change of the one without it. An exception is a charge of +2, where DD-RSH-CAM's energy is changed by −0.30 eV instead. There the larger cell seems to have fallen into a lower form that DD-RSH-CAM's cell already has, and whose gain would otherwise count twice. Relaxed in r²SCAN from DD-RSH-CAM's structure, and corrected likewise, the first cell too ends below its earlier energy, by at least the part that is left out.", "As the Fermi level rises through the gap, the defect's charge goes from +2 to +1, then 0, then −1, then −2. (+2/+1) lies 1.40 eV above the valence-band top and 5.14 eV below the conduction-band bottom. (+1/0) lies 2.25 eV above the valence-band top and 4.29 eV below the conduction-band bottom. (0/−1) lies 2.66 eV above the valence-band top and 3.88 eV below the conduction-band bottom. (−1/−2) lies 3.65 eV above the valence-band top and 2.89 eV below the conduction-band bottom.", "Counting from the valence-band top, the study from r²SCAN's energies, in HSE06's gap of 5.8 eV, has (+2/+1) at 1.05 eV; (+1/0) at 1.91 eV; (0/−1) unsettled at 2.09 eV; (−1/−2) at 3.65 eV. That puts (+2/+1) 4.74 eV, (+1/0) 3.88 eV and (−1/−2) 2.14 eV below HSE06's conduction-band bottom. That study's energy at a charge of −1 isn't plain r²SCAN's, whose self-interaction tends to spread a carrier. The trapped hole's energy is taken from its orbital, as calculated in the same structure without that carrier.", "At a charge of −2, it has 4 N at 2.02 Å, where B had 4 N at 1.56 Å. At a charge of −1, with one unpaired electron and 58% of the atoms' spin on one N, it has 4 N at 1.90 to 2.06 Å, where B had 4 N at 1.56 Å. At a charge of 0, it has 4 N at 1.93 to 2.09 Å, where B had 4 N at 1.56 Å, and lies 0.3 Å off the site. At a charge of +1, with one unpaired electron and 72% of the atoms' spin on three N, it has 4 N at 1.97 to 2.09 Å, where B had 4 N at 1.56 Å. At a charge of +2, with two unpaired electrons and 70% of the atoms' spin on four N, it has 4 N at 2.02 Å, where B had 4 N at 1.56 Å.", "The defect's own relaxation in DD-RSH-CAM gained 0.38 eV at +2, 0.66 eV at +1, 0.45 eV at 0, 0.09 eV at −1 and 0.01 eV at −2. With self-interaction taken out, the study in r²SCAN traps a hole 3.65 eV from the valence-band top, at a charge of −1. Methods can differ by half an eV or more on such a carrier, even on one structure.", "At a charge of −1 the defect can capture an electron from the conduction-band bottom, which frees 2.89 eV. The atoms then move, by 1.7 amu^½ Å in mass-weighted distance, and give 0.89 eV to phonons, so the emission peaks at 2.00 eV. Of that relaxation, 0.19 eV is the correction for the cell's size, mostly for the ions' polarisation beyond it. The motion and its forces are only those within the cell. By the forces that set off that motion, the phonons' mean energy is 111 meV, and so the Huang–Rhys factor is 8.1. That makes the band 0.74 eV wide at half its height in the cold, and 0.75 eV at 300 K. The two states' parabolas cross 1.1 eV up, which is the classical barrier to capture without light. Any error in DD-RSH-CAM's gap passes into these energies. Stiff modes rule the phonons' mean energy, so the Huang–Rhys factor is a lower bound. This hybrid's light, as it's calculated here, wasn't checked against measurement.", "The search can miss holes that are trapped on separate anions, and the hybrid was given a further start for them only where its notes say so, on one choice of atoms. So a state with several holes may lie lower than any here, by some tenths of an eV or more, which would move or add levels on the valence band's side.", "At a charge of +2 and −2 the larger supercell changed the energy by far more than is usual, so the two cells may have relaxed to different structures, and the energies and levels there are less sure. The capture's numbers may then be far off, since its energy includes that change, and its relaxation is the first cell's."]}, "run_times": ["HSE06 single point, with a search for lower states, in our DFT code, 2 runs (128 atoms): 215 to 243 s each on 8 vCPUs (AMD EPYC, Intel Xeon).", "HSE06 relaxation, with a search for lower states, in our DFT code, 11 runs (128 atoms): 81 to 3,006 s each on 8 vCPUs (AMD EPYC, Intel Xeon).", "HSE06 band edges of the host in our DFT code (2 atoms): 5 s on 16 vCPUs (AMD EPYC).", "DD-RSH-CAM single point, with a search for lower states, in our DFT code, 2 runs (128 atoms): 117 to 271 s each on 8 vCPUs (AMD EPYC).", "DD-RSH-CAM relaxation, with a search for lower states, in our DFT code, 10 runs (128 atoms): 178 to 5,838 s each on 8 vCPUs (AMD EPYC, Intel Xeon).", "DD-RSH-CAM band edges of the host in our DFT code (2 atoms): 8 s on 16 vCPUs (AMD EPYC).", "HSE06 single point of a reference in our DFT code, 2 runs (1 to 12 atoms): 19 to 30 s each on 8 vCPUs (AMD EPYC).", "r²SCAN single point, with a search for lower states, in our DFT code, 6 runs (128 atoms): 38 to 369 s each on 8 vCPUs (AMD EPYC, Intel Xeon).", "r²SCAN single point of a reference in our DFT code, 2 runs (1 to 12 atoms): 3 to 5 s each on 8 vCPUs (AMD EPYC)."]}